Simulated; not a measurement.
{"formula": "La2CoRu2", "space_group": "Immm", "property": "magnetocrystalline anisotropy and orbital moments", "method": {"name": "r²SCAN with spin–orbit coupling, in the projected form, by second variation, summed by tetrahedra", "program": "dft", "known_error": "On 20 ferromagnetic metals in our tests, given their measured structures and orders, it had the measured easy direction for 16 and the anisotropy constant within a factor of two for 10, but another order can reverse its sign. r²SCAN has no unique form for spins that can tilt. On 60 random magnets with small cells, in the DFT code but with smearing, older PAW data and coarser k-meshes, the spin–orbit part in its multicollinear form, which we trust less, differed from the projected form's by a median of 21%, and had the other sign for 6. In the projected form, second variation came within 10% of self-consistent runs for 56 of the 58 of those that had both."}, "notes": ["The anisotropy field is 2K/M, the magnetic hardness is √(K/μ₀M²), and the bound on the energy product is for a coercivity as large as that field.", "The anisotropy is for 0 K, and includes the dipolar energy. We haven't tested the orbital moments against measurements.", "The remaining notes are on the crystal's structure and ground state.", "r²SCAN puts the magnetic metals Cr, Fe and Co too low in energy beside many of their compounds, so one that has been made can seem unstable, most of all where that element is among its competing phases.", "r²SCAN can give a metal moments that are too large, or that the real one lacks, and can choose the wrong order."], "structure": {"cell": {"a": 3.968, "b": 5.989, "c": 8.859}, "sites": [["La", "4i", 0, 0, 0.3025], ["Co", "2b", 0, 0.5, 0.5], ["Ru", "4g", 0, 0.2463, 0]], "relaxed_in": "r²SCAN", "starting_structure": "a calculated one from the Alexandria database"}, "values": {"anisotropy_constant_MJ_per_m3": 1.07, "anisotropy_energy_meV_per_magnetic_atom": 0.7, "easy_axis": "c", "hard_axis": "b", "direction_is_clear_of_the_k_point_error": true, "anisotropy_field_T": 8.6, "magnetic_hardness_parameter": 3.69, "bound_on_the_energy_product_kJ_per_m3": 20, "spin_magnetisation_T": 0.31, "orbital_moments_μB": {"spins along c": {"La": 0.002, "Co": 0.089, "Ru": 0.031}, "spins along a": {"La": -0.003, "Co": 0.089, "Ru": 0.026}}}, "ground_state": {"method": "r²SCAN", "program": "dft", "energy_above_hull_meV_per_atom": 86, "magnetic_order": "ferromagnetic"}, "notes_on_the_results": {"notes": ["Spin–orbit coupling is added to the collinear state by second variation. In r²SCAN the spin moments within atomic spheres are La −0.06, Co 2.05, Ru 0.58 μB. The magnetic atoms are taken to be those of Co.", "The easiest direction is c. Spins along a cost 0.70 meV per magnetic atom more, and along b, the hardest, 1.10. The barrier between the first two is K = 1.07 MJ/m³, to within about 0.04 from the k-points and how they are summed.", "In meV per magnetic atom, the energy along a less that along c is made of +0.72 from spin–orbit coupling in second variation with smearing, +0.02 from removing the smearing and −0.04 from the dipolar fields between the atoms (without a sample's shape). Half the change in each element's spin–orbit energy is La +0.29, Co +0.31, Ru +0.08. That splits what two elements cause together equally between them, and would add up to the first part if second order were exact.", "Orbital moments are means over a site's atoms, projected on orthogonalised (Löwdin) atomic orbitals, in second variation, and positive where parallel to the atom's spin.", "The dipolar part is summed over the spin density of the run without spin–orbit coupling. It leaves out each atom's field on itself, taking an atom to be all the points that lie nearest to it.", "In its projected form, r²SCAN sees the spin density only along the direction that is being tested, so a tilt of the spins away from that direction has no exchange field.", "The finest k-mesh has 4,800 points. The directions' energies are summed on it by tetrahedra, which have no smearing but converge more slowly with the k-mesh. The density, the spin and orbital moments and the elements' shares have a Gaussian smearing of 0.1 eV. The PAW data and the cutoff, of 561 eV, are the defaults of the DFT code."]}, "run_times": {"this_property": ["r²SCAN single point (5 atoms, 600 k-points, spin-polarised): 48 s on 4 vCPUs (Intel Xeon).", "NumPy and SciPy, dipolar sum over the spin density: 4 s on 4 vCPUs (Intel Xeon).", "r²SCAN single point with force-theorem magnetic anisotropy, continued from the converged state (5 atoms, 600 k-points, 4,800-point k-mesh for the non-self-consistent bands, spin-polarised): 7.2 min on 4 vCPUs (Intel Xeon).", "Together these used 32 vCPU-minutes."]}}